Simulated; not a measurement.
{"series": "Ions by the loss of PMe3 from MCl(PMe3), in the gas", "what_changes": "the central atom, M", "about": "These values are gathered from the members' own records, and the series may have further members that aren't given here. A pair of members is compared in the methods that have both. The methods disagree on it if two put it in opposite orders, each by more than any stated margin, and it's otherwise too close to tell if one is within that margin. Signs are counted likewise. A percentage is null where the mean size is within the margin. Agreement between methods doesn't show that they're right.", "quantities": [{"quantity": "the threshold at 0 K of dissociative ionisation, in eV", "methods_and_checks": ["A threshold is the least energy that an electron has to bring for the parts at rest, with no barrier or resonance calculated, and a negative one means that the step gives out energy. Single points in PySCF, in a triple-zeta basis with diffuse functions (quadruple zeta for CCSD(T)), on ωB97X-D3(BJ) structures, with a shared spin–orbit shift and, unless the value is vertical, zero-point energy. A member may never have been made. Each ion has the lowest form that any start reached. Other isomers weren't searched for, and may lie lower. The check that follows covers only the members that are marked as within it. On 16 measured thresholds of dissociative ionisation (of halomethanes, three hydrides and three carbonyls), ωB97M-V is off by a mean of 0.25 eV (2.1%), which passes the limit of 3% that was set beforehand, as do its trends."], "members": [{"member": "e⁻ + MoCl(PMe3) → MoCl⁺ + PMe3 + 2 e⁻", "ωB97M-V": 9.59, "PBE0-D3(BJ)": 9.89, "r²SCAN-D4": 10.01, "B2GP-PLYP-D3(BJ)": 9.82, "CCSD(T)": 9.86}, {"member": "e⁻ + CuCl(PMe3) → CuCl⁺ + PMe3 + 2 e⁻", "note": "ωB97M-V is 0.36 eV from CCSD(T) for this value, so the main value is unsure.", "ωB97M-V": 12.23, "PBE0-D3(BJ)": 12.29, "r²SCAN-D4": 12.44, "B2GP-PLYP-D3(BJ)": 12.57, "CCSD(T)": 12.59}, {"member": "e⁻ + AgCl(PMe3) → AgCl⁺ + PMe3 + 2 e⁻", "ωB97M-V": 11.61, "PBE0-D3(BJ)": 11.82, "r²SCAN-D4": 12.03, "B2GP-PLYP-D3(BJ)": 11.86, "CCSD(T)": 11.85}, {"member": "e⁻ + AuCl(PMe3) → AuCl⁺ + PMe3 + 2 e⁻", "ωB97M-V": 13.26, "PBE0-D3(BJ)": 13.45, "r²SCAN-D4": 13.62, "B2GP-PLYP-D3(BJ)": 13.69, "CCSD(T)": 13.52}], "agreement": {"margin": 0.05, "all methods": {"on_each_member's_sign": {"agree": 4, "disagree": 0}, "on_each_pair's_order": {"agree": 6, "disagree": 0}}, "PBE0-D3(BJ) against ωB97M-V": {"on_each_member's_sign": {"agree": 4, "disagree": 0}, "on_each_pair's_order": {"agree": 6, "disagree": 0}, "mean_difference": 0.19, "mean_absolute_difference_as_percent_of_the_mean_size": 1.6, "mean_absolute_difference_in_changes_between_members_as_percent_of_their_mean_size": 6.4}, "r²SCAN-D4 against ωB97M-V": {"on_each_member's_sign": {"agree": 4, "disagree": 0}, "on_each_pair's_order": {"agree": 6, "disagree": 0}, "mean_difference": 0.352, "mean_absolute_difference_as_percent_of_the_mean_size": 3.0, "mean_absolute_difference_in_changes_between_members_as_percent_of_their_mean_size": 5.9}, "B2GP-PLYP-D3(BJ) against ωB97M-V": {"on_each_member's_sign": {"agree": 4, "disagree": 0}, "on_each_pair's_order": {"agree": 6, "disagree": 0}, "mean_difference": 0.312, "mean_absolute_difference_as_percent_of_the_mean_size": 2.7, "mean_absolute_difference_in_changes_between_members_as_percent_of_their_mean_size": 5.9}, "CCSD(T) against ωB97M-V": {"on_each_member's_sign": {"agree": 4, "disagree": 0}, "on_each_pair's_order": {"agree": 6, "disagree": 0}, "mean_difference": 0.282, "mean_absolute_difference_as_percent_of_the_mean_size": 2.4, "mean_absolute_difference_in_changes_between_members_as_percent_of_their_mean_size": 3.2}}}, {"quantity": "the threshold at 0 K of dissociative attachment, with the electron on what remains, in eV", "methods_and_checks": ["A threshold is the least energy that an electron has to bring for the parts at rest, with no barrier or resonance calculated, and a negative one means that the step gives out energy. Single points in PySCF, in a triple-zeta basis with diffuse functions (quadruple zeta for CCSD(T)), on ωB97X-D3(BJ) structures, with a shared spin–orbit shift and, unless the value is vertical, zero-point energy. A member may never have been made. Each ion has the lowest form that any start reached. Other isomers weren't searched for, and may lie lower. Thresholds of attachment aren't checked against measurements."], "members": [{"member": "e⁻ + MoCl(PMe3) → MoCl⁻ + PMe3", "note": "The quintet of MoCl⁻ lies too close to its septet to be sure of its spin.", "ωB97M-V": 0.47, "PBE0-D3(BJ)": 0.61, "r²SCAN-D4": 0.53, "B2GP-PLYP-D3(BJ)": 0.71, "CCSD(T)": 0.49}, {"member": "e⁻ + CuCl(PMe3) → CuCl⁻ + PMe3", "ωB97M-V": 0.91, "PBE0-D3(BJ)": 0.95, "r²SCAN-D4": 1.05, "B2GP-PLYP-D3(BJ)": 1.13, "CCSD(T)": 1.13}, {"member": "e⁻ + AgCl(PMe3) → AgCl⁻ + PMe3", "ωB97M-V": 0.34, "PBE0-D3(BJ)": 0.38, "r²SCAN-D4": 0.4, "B2GP-PLYP-D3(BJ)": 0.48, "CCSD(T)": 0.38}, {"member": "e⁻ + AuCl(PMe3) → AuCl⁻ + PMe3", "ωB97M-V": 0.96, "PBE0-D3(BJ)": 1.07, "r²SCAN-D4": 1.07, "B2GP-PLYP-D3(BJ)": 1.17, "CCSD(T)": 0.98}], "agreement": {"margin": 0.05, "all methods": {"on_each_member's_sign": {"agree": 4, "disagree": 0}, "on_each_pair's_order": {"agree": 5, "disagree": 1}}, "PBE0-D3(BJ) against ωB97M-V": {"on_each_member's_sign": {"agree": 4, "disagree": 0}, "on_each_pair's_order": {"agree": 5, "disagree": 0, "too_close_to_tell": 1}, "mean_difference": 0.0825, "mean_absolute_difference_as_percent_of_the_mean_size": 12.3, "mean_absolute_difference_in_changes_between_members_as_percent_of_their_mean_size": 16.1}, "r²SCAN-D4 against ωB97M-V": {"on_each_member's_sign": {"agree": 4, "disagree": 0}, "on_each_pair's_order": {"agree": 5, "disagree": 0, "too_close_to_tell": 1}, "mean_difference": 0.0925, "mean_absolute_difference_as_percent_of_the_mean_size": 13.8, "mean_absolute_difference_in_changes_between_members_as_percent_of_their_mean_size": 12.6}, "B2GP-PLYP-D3(BJ) against ωB97M-V": {"on_each_member's_sign": {"agree": 4, "disagree": 0}, "on_each_pair's_order": {"agree": 5, "disagree": 0, "too_close_to_tell": 1}, "mean_difference": 0.202, "mean_absolute_difference_as_percent_of_the_mean_size": 30.2, "mean_absolute_difference_in_changes_between_members_as_percent_of_their_mean_size": 13.5}, "CCSD(T) against ωB97M-V": {"on_each_member's_sign": {"agree": 4, "disagree": 0}, "on_each_pair's_order": {"agree": 5, "disagree": 0, "too_close_to_tell": 1}, "mean_difference": 0.075, "mean_absolute_difference_as_percent_of_the_mean_size": 11.2, "mean_absolute_difference_in_changes_between_members_as_percent_of_their_mean_size": 27.0}}}]}